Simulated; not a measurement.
{"formula": "Na2Y3AgSe6", "space_group": "C2/m", "property": "refractive index and optical absorption", "method": {"name": "r²SCAN+rVV10 by independent particles, moved to HSE06's gap, without excitons, local fields, phonons or spin–orbit coupling", "program": "dft", "known_error": "In our tests on 54 crystals with direct gaps over 1.2 eV, it missed the refractive index measured below the gap by 3% on average, while Abbe numbers were about a quarter too high, and absorption near the edge was often only half the measured."}, "notes": ["The onsets share the error of HSE06's gap. In our tests on 80 compounds of Cu or Ag, HSE06 missed the measured gap by 0.35 eV on average, and was usually too narrow.", "Coordinates of k are in the reciprocal axes of the conventional cell.", "The remaining notes are on the crystal's structure and ground state.", "r²SCAN+rVV10 puts Cu's and Ag's filled d levels too high, so such a compound's gap is typically 0.6 to 1.1 eV too narrow, and can close."], "structure": {"cell": {"a": 7.117, "b": 12.335, "c": 7.138, "beta": 109.44}, "sites": [["Na", "4g", 0, 0.333, 0], ["Ag", "2a", 0, 0, 0], ["Y", "2d", 0, 0.5, 0.5], ["Y", "4h", 0, 0.1663, 0.5], ["Se", "4i", 0.2443, 0, 0.738], ["Se", "8j", 0.2468, 0.3342, 0.7378]], "relaxed_in": "r²SCAN+rVV10", "starting_structure": "a calculated one from the Alexandria database"}, "values": {"refractive_index_at_long_wavelengths": 2.46, "electronic_permittivity": 6.04, "refractive_index_at_589_nm": 2.63, "refractive_index_at_589_nm_by_polarisation": {"perpendicular to the ab plane": 2.54, "along b": 2.67, "along a": 2.67}, "birefringence_at_long_wavelengths": 0.092, "birefringence_at_589_nm": 0.125, "abbe_number": 11, "onset_of_direct_absorption_at_1_per_μm_eV": 3.14, "onset_above_band_gap_eV": 0.56, "onset_of_direct_absorption_at_10_per_μm_eV": 3.59, "direct_absorption_at_589_nm_per_μm": 0, "efficiency_of_an_ideal_solar_cell_0.5_μm_thick_by_direct_absorption_percent": 2.9}, "ground_state": {"method": "r²SCAN+rVV10", "program": "dft", "energy_above_hull_meV_per_atom": 17, "magnetic_order": "none"}, "notes_on_the_results": {"notes": ["Every transition is moved up by 0.57 eV, which makes the least direct gap 2.77 eV, as in HSE06. The band gap in HSE06 is 2.58 eV, and without phonons nothing is absorbed between the two.", "The transition across r²SCAN+rVV10's least direct gap, at the zone-boundary point k = (0, 1, 0), is forbidden or nearly so: its Kane energy 2|p|²/m is under 0.01 eV. The first transition at that point whose mean Kane energy is 1 eV or more lies 1.15 eV higher.", "Direct absorption that is under 1 per μm, but can still matter in a thick piece, begins at the least direct gap of 2.77 eV.", "Some polarisation reaches 1 per μm at 3.12 eV, and at 3.25 eV all of them do, a spread of 0.12 eV. The first polarisation lies at 6° from a and the last nearly perpendicular to the ab plane, 88° apart.", "Up to 10 eV, the mean ε₂, smoothed by 0.1 eV, has peaks of 9.4 at 4.1 eV and 9.9 at 6.2 eV.", "Sunlight (AM1.5G) offers 5.3 mA/cm² above the band gap of 2.58 eV, of which a film 500 nm thick on a mirror, with no reflection at its front, absorbs 1.4 by direct transitions. With only the radiative loss of a perfect absorber with that gap, a film's efficiency would be 2.9%.", "Spin–orbit coupling, which is left out, narrows the band gap by 0.08 eV, and may move the onsets by as much. The Abbe number would be lower, with the edge so near to blue light."]}, "run_times": {"this_property": ["HSE06 single point with band energies (12 atoms, 36 k-points, bands at 6 k-points): 28 s on 16 vCPUs (Intel Xeon).", "r²SCAN+rVV10 single point with independent-particle optics (12 atoms, 4×4×4 k-mesh, 153 bands, k·p interpolation between the k-points): 2.5 min on 4 vCPUs (Intel Xeon).", "r²SCAN+rVV10 single point with independent-particle optics (12 atoms, 4×4×4 k-mesh, 1 k-point for the optics, 37 empty bands): 48 s on 4 vCPUs (Intel Xeon).", "Together these used 20 vCPU-minutes."]}}